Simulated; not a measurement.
{"formula": "HfZr2Co", "space_group": "Pnma", "property": "orbital make-up of the electronic states", "method": {"name": "r²SCAN, with Löwdin's projections of the states", "program": "our DFT code", "known_error": "In our tests on 61 crystals, our DFT code and VASP agreed within 0.05 eV on a centre and 1 point on a share nine times in ten, but another choice of orbitals often changes a share by 10 to 60% of itself, and typically moves a centre by 0.1 eV, or by 0.3 for an early metal's d and 0.7 for a metal's p."}, "notes": ["Our DFT code projects the states on free atoms' orbitals, made orthogonal by Löwdin's method, and our own script averages over energy, so counts and shares are approximate.", "A shell's centre is the mean energy of the middle 80% of its filled states, over all its element's atoms, and its marks are the means around their 10% and 90% points. Its count includes its share of the bonds, so a formally empty shell has one too.", "Energies are from the Fermi level, and states are counted down to −12 eV, or −17 for Hf 5d and Zr 4d. A shell may have gaps between its marks, so its centre is a mean and needn't be a level. Weight in a distant band can pull a mark far out, and the centre too.", "Densities of states are of both spins, and are converged to about 5%, except beside narrow peaks and in dips. Those at the Fermi level are averaged over about 0.1 eV, so beside a steep edge they take in its tail.", "The rest of the states lies in shells that aren't named, such as most elements' outer s, or in no orbital, as between the atoms. Most metals' empty p shells aren't projected on, so their neighbours' counts and shares take in part of that weight.", "These states are calculated without spin–orbit coupling, which would split Hf 5d.", "The remaining notes are on the crystal's structure and ground state.", "r²SCAN puts the magnetic metals Cr, Fe and Co too low in energy beside many of their compounds, so one that has been made can seem unstable, most of all where that element is among its competing phases."], "structure": {"cell": {"a": 6.123, "b": 9.117, "c": 5.691}, "sites": [["Hf", "4c", 0.0372, 0.25, 0.1582], ["Zr", "8d", 0.1823, 0.0626, 0.6693], ["Co", "4c", 0.386, 0.25, 0.9223]], "relaxed_in": "r²SCAN", "starting_structure": "a calculated one from the Alexandria database"}, "values": {"filled_shells": {"Hf 5d": {"electrons_per_atom": 3.0, "centre_eV": -1.77, "lower_mark_eV": -3.3, "upper_mark_eV": -0.3}, "Zr 4d": {"electrons_per_atom": 3.1, "centre_eV": -1.78, "lower_mark_eV": -3.4, "upper_mark_eV": -0.3}, "Co 3d": {"electrons_per_atom": 7.9, "centre_eV": -2.16, "lower_mark_eV": -3.0, "upper_mark_eV": -1.1}}, "states_at_the_fermi_level_per_eV_per_atom": 1.2, "mean_states_per_eV_per_atom_in_ranges_from_the_fermi_level": {"−1.5 to 0 eV": 1.02, "−0.3 to 0 eV": 0.98, "0 to 0.3 eV": 1.01, "0 to 1.5 eV": 1.04}, "shares_at_the_fermi_level_percent": {"Zr 4d": 47, "Hf 5d": 22, "Co 3d": 14, "the rest": 16}, "states_at_the_fermi_level_per_eV_per_atom_of_its_element": {"Hf 5d": 1.06, "Zr 4d": 1.14, "Co 3d": 0.69}}, "ground_state": {"method": "r²SCAN", "program": "our DFT code", "energy_above_hull_meV_per_atom": 91, "magnetic_order": "none"}, "notes_on_the_results": {"notes": ["Within 1.5 eV of the Fermi level the density of states, per eV and atom and averaged over about 0.1 eV, is highest (1.26) at +1.10 eV. Within 1.5 eV of the Fermi level it is lowest (0.78) at −0.25 eV.", "The remaining notes are on the crystal's structure and ground state.", "Another structure of this formula, one from Alexandria in space group Cmcm, lies 22 meV per atom below the crystal."]}, "run_times": {"this_property": ["Our DFT code, r²SCAN single point with density of states (16 atoms, 144 k-points, 1,056-point k-mesh for the density of states): 1.8 min on 16 vCPUs (Intel Xeon)."]}}